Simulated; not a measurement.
{"formula": "GdYCBr2", "space_group": "P3m1", "property": "magnetic ground state among collinear orders", "method": {"name": "r²SCAN+rVV10", "program": "dft", "known_error": "On compounds whose moments are Gd's in our tests, it told rightly whether a magnet has a net moment or is an antiferromagnet in 74 of 88, and gave a net moment to 14 of the 68 antiferromagnets. Its competing phases and elements may have used any of our builds. Put on one zero, their energies agreed within 0.13 meV per atom in nine of ten, but about one magnetic run in fifty ended in another state."}, "notes": ["The moments are spins alone, and a site's is that within a sphere whose radius is about 0.4 of its atom's shortest bond."], "caution": "Some of these results are doubtful; see the notes after them.", "values": {"magnetic_order": "ferromagnetic", "kind_of_order_is_decided_in_this_method": false, "net_moment_μB_per_formula_unit": 7.0, "magnetisation_T": 0.68, "site_moments_μB": {"Gd": 6.95, "C": -0.1}, "list_of_orders": [{"order": "parallel spins", "energy_meV_per_magnetic_atom": 0}, {"order": "spins opposed in none of the Gd–Gd pairs at 3.77 Å, none at 6.53 Å and all at 9.76 Å", "energy_meV_per_magnetic_atom": 0.0}, {"order": "spins opposed in 2/3 of the Gd–Gd pairs at 3.77 Å, 1/3 at 6.53 Å and all at 9.76 Å", "energy_meV_per_magnetic_atom": 1.3}, {"order": "spins opposed in 2/3 of the Gd–Gd pairs at 3.77 Å, 2/3 at 6.53 Å and none at 9.76 Å", "energy_meV_per_magnetic_atom": 1.3}]}, "structure": {"cell": {"a": 3.771, "c": 9.76}, "sites": [["Gd", "1a", 0, 0, 0], ["Y", "1b", "1/3", "2/3", 0.2758], ["C", "1c", "2/3", "1/3", 0.1389], ["Br", "1a", 0, 0, 0.4711], ["Br", "1b", "1/3", "2/3", 0.8002]], "relaxed_in": "r²SCAN+rVV10", "starting_structure": "a calculated one from the Open Quantum Materials Database"}, "ground_state": {"method": "r²SCAN+rVV10", "program": "dft", "energy_above_hull_meV_per_atom": 8}, "notes_on_the_results": {"notes": ["By their coarse meshes of k-points, the list's energies can be several meV off.", "The magnetic order is undecided, since the lowest states are too close to rank with confidence. One of them has opposed spins and no net moment, and the values are for another.", "This is the lowest state found from eight collinear starts. The list's distances and energies, per Gd, are from rougher runs with fewer k-points, on the structure relaxed from parallel spins. With the full k-points, and relaxed only where that promised a gain, the best other state lies within 0.1 meV per Gd of it. The gap depends on the order: in r²SCAN+rVV10 and on the same k-points, another state, with opposed spins and no net moment, has a gap that is 0.06 eV wider. In the rougher runs, an opposed order at +1.3 meV per Gd has a gap in r²SCAN+rVV10 that is 0.22 eV wider than parallel spins'. The list leaves out further states, from +1.3 up.", "At its size, the gap in r²SCAN+rVV10 is typically 20 to 40% too narrow, by our tests, and can be under half the real one."]}}